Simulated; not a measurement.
{"formula": "Sr2PtSn6", "space_group": "Amm2", "property": "optical response and colour of a metal", "method": {"name": "r²SCAN", "program": "dft", "known_error": "In our tests on 21 metals, its reflectance near 633 nm missed the measured one by 4 percentage points in the median, but by 19 to 28 in copper, TiN and AuAl₂, and in an earlier test by 38 in VN."}, "notes": ["The spectrum is that of independent particles, without local fields or spin–orbit coupling. The free electrons' damping isn't calculated, but taken as 0.1 eV. The transitions between bands are smeared by 0.1 eV, and their lifetimes, which would smooth peaks and dips, are left out.", "A reflectance is a flat surface's at normal incidence, and the colour is that of its mirror reflection in daylight. They and ε are means over polarisations. The film is free-standing and has that mean ε, and the sunlight is AM1.5G. The sphere is far smaller than the wavelength, and a value for a range is a mean over photon energy.", "The lowest plasmon is taken as the first energy at which ε₁ rises through zero with an ε₂ under 2, or under 5 if that zero is sharp. The strongest peak of energy loss can lie far higher. Over 8 eV ε₁ often grazes zero, so the plasmon can be many eV wide, and another zero could have counted. Its energy hasn't been tested against measurement.", "The remaining notes are on the crystal's structure and ground state.", "r²SCAN puts grey tin, the reference for Sn, about 0.1 eV per atom too far below white tin, the metal (against the real difference in Mehl et al., arXiv:2010.07168). So a metal's formation energy can be about 0.1 eV too high for each Sn atom, as our fit to measured intermetallics also finds, with a wide scatter. That changes its energy above the hull only where elemental Sn is a competing phase."], "values": {"unscreened_plasma_energy_of_free_electrons_eV": 4.43, "least_unscreened_plasma_energy_over_polarisations_eV": 1.62, "polarisation_of_plasmon_and_onset": "along a", "lowest_plasmon_eV": 12.49, "interband_onset_eV": null, "reflectance_percent": {"450 nm": 49, "550 nm": 53, "633 nm": 59, "650 nm": 59}, "permittivity_at_633_nm": {"ε1": -2.4, "ε2": 16}, "interband_ε2": {"0.5 eV": 38, "0.75 eV": 30, "1 eV": 29, "1.25 eV": 21, "1.5 eV": 18, "2 eV": 16, "3 eV": 12, "5 eV": 7.3}, "plasmonic_quality_−ε1/ε2_at_633_nm": 0.15, "colour_CIELAB": {"L*": 79, "a*": 2, "b*": 5, "C*": 5}, "sunlight_absorbed_by_an_opaque_piece_percent": 39, "daylight_through_a_10_nm_film_percent": 30, "width_of_hyperbolic_range_eV": 0.04, "absorption_of_a_small_sphere_in_water_um2_per_um3": {"400 to 700 nm": 21, "700 to 1350 nm": 4.9}, "mean_interband_ε2_from_800_to_2500_nm": 26}, "structure": {"cell": {"a": 4.578, "b": 4.503, "c": 25.294}, "sites": [["Sr", "2a", 0, 0, 0], ["Sr", "2a", 0, 0, 0.3313], ["Pt", "2b", 0.5, 0, 0.5527], ["Sn", "2a", 0, 0, 0.6096], ["Sn", "2a", 0, 0, 0.7231], ["Sn", "2b", 0.5, 0, 0.1111], ["Sn", "2b", 0.5, 0, 0.2249], ["Sn", "2b", 0.5, 0, 0.4488], ["Sn", "2b", 0.5, 0, 0.8807]], "relaxed_in": "r²SCAN", "starting_structure": "a calculated one from the Alexandria database"}, "ground_state": {"method": "r²SCAN", "program": "dft", "energy_above_hull_meV_per_atom": 50, "magnetic_order": "none"}, "notes_on_the_results": {"notes": ["The free electrons' plasma energy is 4.43 eV (5.5 along a, 5.1 along b and 1.6 along c). The plasmon is given for light polarised along a, where the crystal conducts best. That polarisation's ε₁ first rises through zero at 3.60 eV, but with an ε₂ of 6.1 that is too damped to count as a plasmon. The lowest zero that is sharp, or has little loss, is the plasmon at 12.49 eV.", "For light polarised along a, the ε₂ of the transitions between bands is already over 1 at 0.3 eV, the lowest energy that is looked at, so no onset is given. A clear window, in which it stays under 1 just above the plasmon, is looked for only where the plasmon lies under 5 eV.", "At 633 nm, by axis, ε is −8.3 + 9.0i along a, −6.0 + 16i along b and 7.2 + 24i along c. Depending on the polarisation, it reflects 65% along a, 59% along b and 53% along c, a contrast of 12 points.", "The absorption of a small sphere of it in water has no strong, clear peak between 0.5 and 5 eV, but rises to 71 μm² per μm³ by 5 eV. The sphere's plasmon needs ε₁ near −3.5 and a small ε₂.", "From 0.32 eV to 3.03 eV, ε₁ is negative for one polarisation and positive for another, and that is the widest of several such stretches. But to count as hyperbolic it has to be larger in size than ε₂ in both, and no such range is 0.05 eV wide. Within that stretch it comes nearest at 0.83 eV, where ε is −33 + 31i along a, −36 + 45i along b and 20 + 20i along c."]}, "run_times": {"this_property": ["r²SCAN single point with independent-particle optics (9 atoms, 240 k-points, 149 bands, k·p interpolation between the k-points): 4.2 min on 4 vCPUs (Intel Xeon)."]}}